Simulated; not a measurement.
{"film": "amorphous Ga–Zn oxide (Ga:Zn = 1:1)", "defect": "one H in an oxygen vacancy", "method": "Plane-wave PAW DFT in VASP 6.6.1, with the potentials In_d, Ga_d_GW, Zn, O and H, at 450 eV, in a periodic amorphous cell of about 72 metal atoms, made self-consistent at the one k-point (¼, ¼, ¼). Each run begins with a rough one in PBEsol, which in a charged cell gives a BRMIX warning, as it starts from neutral atoms. Every run is a single point at a structure that r²SCAN relaxed in our DFT code, in a cell that a learned potential had quenched. A defect's structure is a minimum from a search about one site. It needn't be the lowest there, nor its charge the stable one. The cell has one defect for about 100 O, and a uniform background cancels any charge. Its O are matched to the perfect film's by the least movement, which also names any vacant site, and a distance from the defect is from the nearest of that site and its H. r²SCAN and LAK are meta-GGAs, and HSE06 is a screened hybrid. A hyperfine coupling, as ESR or ENDOR sees it, is between the cell's one unpaired electron and a nucleus, with the atoms at rest, scalar relativity and no spin–orbit coupling. It has an isotropic (Fermi contact) part and a dipolar one, and its principal values include both. The core's polarisation is included for O, and left out for the metals. The nuclear g-factors are 5.586 for ¹H, −0.758 for ¹⁷O, 1.231 for ¹¹⁵In, 1.344 for ⁶⁹Ga and 0.350 for ⁶⁷Zn, from PySCF's table. An atom's spin is that within its own sphere, so the atoms' spins add up to less than one, and H's small sphere holds only about 37% of a neutral H atom's. The spread is the share of the atoms over which the spin lies, by the participation ratio of their spins' sizes. The pattern's standard deviation is that in field of all the ESR lines together, resolved splittings included, from the couplings of all the cell's In, Ga and H, taken as those isotopes, over all directions, at a g of 2 and in a much greater field. It isn't one line's width, and where one nucleus gives most of it, ESR may see separate lines. In, Ga and Zn count as bonded to O within 2.65, 2.35 and 2.5 Å, and to H within 2.45, 2.2 and 2.25, and H to O within 1.3.", "film's_making": "The film is modelled by 8 cubic, periodic and stoichiometric cells of 162 atoms, with no surface and no hydrogen of their own. A learned potential cooled each from a melt, at 10 K/ps from 1,900 to 700 K, at no pressure. r²SCAN relaxed the cells to zero pressure, though a cube keeps a shear stress of about 1 GPa, and aged them: it put a vacancy (neutral, and +2) or a proton at each O, or a hydride beside each metal atom, relaxed, undid that and relaxed again, and kept any form that was over 0.04 eV lower with no O–O or metal–metal bond. A wider search can still find lower ones. A sputtered or ALD film isn't made so, and its structure may differ.", "known_errors": "Such a form is almost never the stable one, and many sites have none. Of about 2,100, 99% lay over the mean of the two neighbouring charges in HSE06, and a neutral H atom by 1.7 to 3.2 eV. In eight small radicals in r²SCAN, each element's largest principal values were on average within 3% of those of PySCF with all electrons. In another, whose spin lies in a p orbital of O, r²SCAN's isotropic part there was 50% too large, and HSE06's 4%. At a Zn with spin in its d shell, the core's term that is left out can exceed the isotropic coupling. In six defects' cells in r²SCAN, four k-points moved the largest isotropic coupling by at most 3%, though in three the gap closed, so a larger cell, which wasn't tried, might not hold the electron so. LAK's and HSE06's values are at r²SCAN's structure, and would differ at their own. No second code has repeated a film.", "lab_check": "Against the largest principal values at ten nuclei, of interstitial Zn in ZnSe, H in CaF₂, muonium in MgO and the radicals ZnH, GaO and InO, HSE06's median miss was 5%, with eight within 30%, which passes our bars of 15% and three quarters. r²SCAN's was 5%, and LAK's 6%. But the only Ga and In among them, in GaO and InO, were 46 and 68% too small in HSE06, 30 and 44% in r²SCAN, and 10 and 12% in LAK. We found no measured coupling of a vacancy, or in a film.", "series": "Hyperfine couplings: single H atoms in oxygen vacancies in amorphous Ga–Zn oxide (Ga:Zn = 1:1)", "cell": {"name": "cell 2, site 98", "atoms_with_no_defect": "Ga36 Zn36 O90", "side_Å": 12.53, "film's_density_g/cm³": 5.17}, "charge": "0", "hydrogen_is": "H on metal", "metals_about_the_vacant_site_in_the_perfect_film": "Ga2Zn2", "atoms_within_4_Å_of_the_defect_or_described_below,_by_their_numbers_in_this_cell,_xyz_in_Å": "the vacant site: 0.49 -0.53 0.01; H 161: 0.00 0.00 0.00; Zn 60: 1.06 1.02 -0.83; Zn 51: -0.55 0.15 1.59; O 112: 1.65 -1.99 -0.73; Ga 6: -0.38 -2.59 -0.87; Ga 35: 2.86 -1.07 0.29; O 84: 2.72 0.76 0.16; O 75: -0.27 -1.59 -2.45; O 85: -2.10 -1.83 -0.04; O 118: -2.35 0.80 1.33; O 146: 0.18 2.71 -0.98; O 83: -2.29 1.06 -1.49; Zn 44: -1.18 -0.02 -2.73; O 89: 2.37 -1.67 2.05; O 92: 0.71 1.00 2.75; Zn 63: 0.66 -2.78 2.08; Ga 13: -3.08 -0.10 -0.17; O 73: -0.84 -1.59 2.58; Zn 47: 1.71 -1.65 -2.67; O 141: 2.22 0.40 -2.58; O 157: 0.09 -3.80 0.55; Ga 5: -1.61 2.79 -1.19; Zn 54: 1.83 -0.35 3.45; Zn 42: 4.24 -3.12 -0.63; Ga 16: -5.83 -4.45 -2.39; O 153: 4.85 -3.56 1.16", "about_this_form": ["A wider search in r²SCAN has since found a lower form at this site and charge."], "electrons": "one more than O²⁻, OH⁻, H⁻ and H₂ need", "spin's_spread": {"r²SCAN": 0.042, "LAK": 0.042, "HSE06": 0.038}, "atom_with_the_most_spin_in_its_sphere": {"r²SCAN": "Ga 35", "LAK": "Ga 35", "HSE06": "Ga 35"}, "nuclei,_which_are_any_H_and_the_atoms_with_the_most_spin_or_contact_density": [{"nucleus": "¹H of atom 161", "neighbours_(and_how_many_O_each_metal_has)": "Zn at 1.69 Å (3 O), Zn at 1.69 Å (3 O); nearest O at 2.68 and 2.79 Å", "spin_in_s,_p_and_d": {"r²SCAN": "0.003 0.000 0.000", "LAK": "0.002 0.000 0.000", "HSE06": "0.002 0.000 0.000"}, "isotropic_coupling_MHz": {"r²SCAN": 10.9, "LAK": 9.0, "HSE06": 8.0}, "principal_values_MHz": {"r²SCAN": [9.7, 10.2, 12.8], "LAK": [7.8, 8.3, 10.9], "HSE06": [6.7, 7.2, 10.0]}}, {"nucleus": "⁶⁹Ga of atom 35", "neighbours": "O at 1.83, 1.85 and 1.92 Å; nearest metal Zn at 2.64 Å", "from_the_defect_Å": 2.44, "in_the_perfect_film": "O at 1.80, 1.85, 1.86 and 1.90 Å; nearest metal Zn at 2.66 Å", "moved_from_there_Å": 0.6, "spin_in_s,_p_and_d": {"r²SCAN": "0.097 0.095 0.010", "LAK": "0.101 0.098 0.009", "HSE06": "0.103 0.101 0.012"}, "isotropic_coupling_MHz": {"r²SCAN": 1877, "LAK": 1964, "HSE06": 1985}, "principal_values_MHz": {"r²SCAN": [1813, 1817, 2003], "LAK": [1894, 1897, 2102], "HSE06": [1916, 1919, 2120]}}, {"nucleus": "¹⁷O of atom 112", "neighbours_(and_how_many_O_each_metal_has)": "Ga at 1.83 Å (3 O), Zn at 1.97 Å (4 O), Ga at 2.11 Å (5 O)", "from_the_defect_Å": 2.0, "in_the_perfect_film": "Ga at 1.80 Å (4 O), Zn at 1.89 Å (4 O), Zn at 1.93 Å (4 O)", "moved_from_there_Å": 1.33, "spin_in_s,_p_and_d": {"r²SCAN": "0.010 0.114 0.000", "LAK": "0.010 0.114 0.000", "HSE06": "0.011 0.112 0.000"}, "isotropic_coupling_MHz": {"r²SCAN": -86, "LAK": -90, "HSE06": -87}, "principal_values_MHz": {"r²SCAN": [-63, -64, -131], "LAK": [-69, -70, -132], "HSE06": [-63, -64, -132]}}, {"nucleus": "⁶⁷Zn of atom 42", "neighbours": "O at 1.95, 1.95 and 2.05 Å; nearest metal Ga at 2.64 Å", "from_the_defect_Å": 4.6, "in_the_perfect_film": "O at 1.89, 1.94, 1.95 and 2.11 Å; nearest metal Zn at 3.08 Å", "moved_from_there_Å": 0.14, "spin_in_s,_p_and_d": {"r²SCAN": "0.042 0.042 0.011", "LAK": "0.043 0.045 0.009", "HSE06": "0.046 0.045 0.010"}, "isotropic_coupling_MHz": {"r²SCAN": 190, "LAK": 185, "HSE06": 199}, "principal_values_MHz": {"r²SCAN": [181, 182, 208], "LAK": [176, 176, 204], "HSE06": [189, 190, 217]}}, {"nucleus": "¹⁷O of atom 153", "neighbours_(and_how_many_O_each_metal_has)": "Ga at 1.86 Å (5 O), Zn at 1.92 Å (4 O), Zn at 1.95 Å (3 O)", "from_the_defect_Å": 5.43, "in_the_perfect_film": "Ga at 1.85 Å (5 O), Zn at 1.92 Å (4 O), Zn at 1.94 Å (4 O)", "moved_from_there_Å": 0.15, "spin_in_s,_p_and_d": {"r²SCAN": "0.005 0.049 0.000", "LAK": "0.005 0.050 0.000", "HSE06": "0.006 0.047 0.000"}, "isotropic_coupling_MHz": {"r²SCAN": -47.1, "LAK": -48.6, "HSE06": -46.7}, "principal_values_MHz": {"r²SCAN": [-37.4, -37.5, -66.5], "LAK": [-39.3, -39.5, -66.8], "HSE06": [-37.0, -37.3, -65.9]}}, {"nucleus": "⁶⁹Ga of atom 6", "neighbours": "O at 1.87, 1.91, 1.93, 2.06 and 2.11 Å; nearest metal Zn at 2.91 Å", "from_the_defect_Å": 2.4, "in_the_perfect_film": "O at 1.86, 1.86, 1.95, 1.95 and 2.11 Å; nearest metal Zn at 3.06 Å", "moved_from_there_Å": 0.36, "spin_in_s,_p_and_d": {"r²SCAN": "0.003 0.004 0.004", "LAK": "0.003 0.005 0.003", "HSE06": "0.003 0.005 0.003"}, "isotropic_coupling_MHz": {"r²SCAN": 63.9, "LAK": 58.1, "HSE06": 52.0}, "principal_values_MHz": {"r²SCAN": [58.9, 60.2, 72.5], "LAK": [52.9, 53.9, 67.5], "HSE06": [47.3, 48.2, 60.6]}}, {"nucleus": "⁶⁹Ga of atom 16", "neighbours": "O at 1.82, 1.83, 1.92 and 1.92 Å; nearest metal Zn at 2.84 Å", "from_the_defect_Å": 7.72, "in_the_perfect_film": "O at 1.80, 1.82, 1.86 and 1.91 Å; nearest metal Zn at 2.92 Å", "moved_from_there_Å": 0.14, "spin_in_s,_p_and_d": {"r²SCAN": "0.003 0.002 0.000", "LAK": "0.003 0.002 0.000", "HSE06": "0.002 0.002 0.000"}, "isotropic_coupling_MHz": {"r²SCAN": 58.9, "LAK": 53.3, "HSE06": 46.8}, "principal_values_MHz": {"r²SCAN": [57.5, 57.7, 61.5], "LAK": [51.8, 52.0, 56.3], "HSE06": [45.4, 45.6, 49.3]}}], "ESR_pattern's_standard_deviation_mT": {"whole": {"r²SCAN": 75.2, "LAK": 78.6, "HSE06": 79.4}, "without_the_nucleus_that_adds_most": {"r²SCAN": 3.8, "LAK": 3.4, "HSE06": 3.0}}, "run_times": ["r²SCAN single point with spin, and hyperfine couplings, in VASP (162 atoms): 1,642 s on 16 vCPUs (AMD EPYC).", "LAK single point with spin, and hyperfine couplings, in VASP (162 atoms): 1,500 s on 16 vCPUs (Intel Xeon).", "HSE06 single point with spin, and hyperfine couplings, in VASP (162 atoms): 3,568 s on 32 vCPUs (AMD EPYC)."]}